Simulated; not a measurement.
{"formula": "PbO", "space_group": "P4/nmm", "property": "point defect", "of": {"defect": "interstitial Li"}, "method": {"name": "HSE06 supercell at one k-point, with the atoms relaxed from where r²SCAN+rVV10 left them after a search in PBEsol, and corrected for its size, with r²SCAN+rVV10's changes of energy in a larger supercell of 100 atoms", "program": "VASP 6.6.1, with our DFT code for the band gap and the permittivities, and pydefect 0.10.1 for the correction", "known_error": "This sort of defect wasn't checked systematically, but donors' levels deeper than 0.1 eV were 0.3 eV from measured ones on average, and anion vacancies' 0.5 eV; those tests had no larger supercell and no relaxation in the hybrid."}, "notes": ["Charges from +1 to −1 were calculated, in a supercell of 48 atoms whose images lie 10.2 Å apart. There, at one mean-value k-point, away from Γ, VASP relaxed six defect structures with PBEsol, and then, with r²SCAN+rVV10, the best at each charge that the defect held. A relaxation stops, often at its first step in the second functional, once it is predicted to gain under 4 meV more in the first or 8 meV in the second, and that gain is counted. One that runs out of steps may have up to 50 meV left. The size correction (after Kumagai and Oba) uses a static permittivity of 8.5 to 19.5 by axis.", "Only its likeliest places were calculated, so a lower one may have been missed. Only the nearest neighbours are listed, so longer bonds may be left out.", "A shallow level's depth isn't the hybrid's own, since the model takes its mass and permittivity from the study in r²SCAN.", "The remaining notes are on the crystal's structure and ground state.", "The gap in r²SCAN+rVV10 is typically 20 to 30% too narrow, by our tests."], "caution": "Some of these results are doubtful; see the notes after them.", "structure": {"origin_choice": 2, "cell": {"a": 3.979, "c": 5.012}, "sites": [["Pb", "2c", 0.25, 0.25, 0.2363], ["O", "2a", 0.75, 0.25, 0]], "relaxed_in": "r²SCAN+rVV10", "starting_structure": "a measured one from the Crystallography Open Database"}, "values": {"host_band_gap_eV": 1.96, "stable_charges": [1, 0], "transition_levels": [{"charges": "+1/0", "above_valence_band_eV": 1.94, "below_conduction_band_eV": 0.02, "kind": "shallow donor"}]}, "ground_state": {"method": "r²SCAN+rVV10", "program": "our DFT code", "energy_above_hull_meV_per_atom": 0, "magnetic_order": "none"}, "notes_on_the_results": {"notes": ["VASP then relaxed the perfect cell and two of the defect's structures in HSE06, on the same lattice but without dispersion forces. The perfect cell's atoms moved by up to 0.02 Å, which gained 0.07 eV, and the defect's structures were given the same moves beforehand. The valence-band top is the perfect cell's highest level, moved by r²SCAN's step from its k-point to the true top. The gap of 1.96 eV is HSE06's by our DFT code on r²SCAN's structure, plus the 0.07 eV by which relaxing widened it at the cell's k-point. These values leave out spin–orbit coupling, which narrows the ground state's gap by 0.05 eV.", "With r²SCAN+rVV10, VASP also relaxed the states that are stable or nearly so in a larger supercell, of 100 atoms whose images lie 12.9 Å apart, and corrected them likewise. That changed their energies by −0.02 eV at +1. HSE06 wasn't run in that cell, and its energies at those charges are given the same changes.", "As the Fermi level rises through the gap, the defect's charge goes from +1 to 0. (+1/0) is shallow: no deeper state of its electron was found, and a hydrogen-like model with a calculated band mass of 0.34 free-electron masses binds it by roughly 0.021 eV. No negative state was found to be stable in the gap.", "Counting from the valence-band top, the study from r²SCAN+rVV10's energies, in HSE06's gap of 1.89 eV on r²SCAN's structure, has (+1/0) shallow, about 0.021 eV from the conduction-band bottom by a hydrogen-like model.", "At a charge of +1, it has 4 O at 2.13 to 2.15 Å and 1 Pb at 2.44 Å.", "In HSE06 some of the charge is in a band at a charge of 0, so that state is left out.", "The defect's own relaxation in HSE06 gained 0.01 eV at +1.", "These further numbers aren't settled. A state at a charge of 0 isn't counted, since some of the charge is in a band. If it is counted, then by HSE06's own states, at +1 and 0, (+1/0) lies 0.44 eV inside the conduction band. The energy of so spread an electron depends on the cell. At its one k-point, the perfect crystal's lowest empty level lies 0.84 eV above the conduction-band bottom, and the electron gains up to 0.14 eV by exchange with itself."]}, "run_times": {"this_property": ["Our DFT code, r²SCAN single point, 2 runs (4 atoms): 4 s (108 k-points) and 4 s (490 k-points) on 4 vCPUs (Intel Xeon).", "Our DFT code, r²SCAN single point with band energies, 3 runs (4 atoms): from 3 s (108 k-points, bands at 89 k-points) to 5 s (216 k-points, bands at 4 k-points) on 4 vCPUs, summing to 12 s.", "Our DFT code, HSE06 single point with band energies (4 atoms, 108 k-points, bands at 1 k-point): 11 s on 16 vCPUs (AMD EPYC).", "Our DFT code, r²SCAN DFPT Γ-point phonons, permittivity and Born charges with their ground state (4 atoms, 192 k-points, further k-points of its own for the field's response): 22 s on 4 vCPUs (AMD EPYC).", "pydefect, finite-size charge corrections, 8 runs: 2 to 3 s each on 4 vCPUs (AMD EPYC), summing to 21 s.", "Its runs, timed or not, include those on the perfect crystal, and the semilocal search for the defect's structures."]}}